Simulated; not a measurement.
{"formula": "BaRhO3", "space_group": "P6_3/mmc", "property": "electric field gradients and quadrupole couplings", "method": {"name": "r²SCAN", "program": "dft", "known_error": "In our tests on 74 crystals, none a known magnet or with a U, 83 quadrupole couplings lay typically 10% from the measured ones, but small ones can be far off, and in four salts with nearly degenerate d orbitals Fe's Mössbauer splittings were mostly 1.6 to 3 times too large."}, "notes": ["The gradients are for atoms at rest. Vzz is the tensor's principal value of largest size. A coupling is the size of eQVzz/h, for the isotope's tabulated quadrupole moment Q (Stone, IAEA, INDC(NDS)-0833, 2021). A site's number counts its element's sites in the structure's order.", "The gradients are those of the magnetic state, whose order, uneven filling of the orbitals or slight distortion can give a site a gradient or an asymmetry that the structure's symmetry forbids. Where it makes a site's atoms differ, the largest is given. An NQR line leaves out the hyperfine field of that order, which would split it.", "The remaining notes are on the crystal's structure and ground state.", "A real form can lie above another if it is made at high pressure or temperature. DFT can also misrank two forms, as r²SCAN puts rutile above anatase, and hcp Co above bcc.", "Without a U, r²SCAN can turn an insulating oxide or halide with moments into a metal.", "r²SCAN can give a metal moments that are too large, or that the real one lacks, and can choose the wrong order."], "caution": "Some of these results are doubtful; see the notes after them.", "values": {"sites": {"Ba1": {"Vzz_1e21_V_per_m2": 8.8, "asymmetry": 0.0, "isotope": "137Ba", "quadrupole_coupling_size_MHz": 50.2, "highest_NQR_line_MHz": 25.1}, "Ba2": {"Vzz_1e21_V_per_m2": 2.52, "asymmetry": 0.0, "isotope": "137Ba", "quadrupole_coupling_size_MHz": 14.4, "highest_NQR_line_MHz": 7.2}, "Rh": {"Vzz_1e21_V_per_m2": null}, "O1": {"Vzz_1e21_V_per_m2": 12.3, "asymmetry": 0.11, "Vzz_axis": "towards a neighbouring Rh", "isotope": "17O", "quadrupole_coupling_size_MHz": 7.63, "highest_NQR_line_MHz": 2.28}, "O2": {"Vzz_1e21_V_per_m2": -10.7, "asymmetry": 0.13, "Vzz_axis": "at right angles to c", "isotope": "17O", "quadrupole_coupling_size_MHz": 6.64, "highest_NQR_line_MHz": 1.98}}}, "structure": {"cell": {"a": 5.747, "c": 9.636}, "sites": [["Ba", "2a", 0, 0, 0], ["Ba", "2c", "1/3", "2/3", 0.25], ["Rh", "4f", "1/3", "2/3", 0.6138], ["O", "6g", 0.5, 0, 0], ["O", "6h", 0.8177, 0.6354, 0.25]], "relaxed_in": "r²SCAN", "starting_structure": "a measured one from the Crystallography Open Database"}, "ground_state": {"method": "r²SCAN", "program": "dft", "energy_above_hull_meV_per_atom": 15, "magnetic_order": "ferromagnetic"}, "notes_on_the_results": {"notes": ["In 10²¹ V/m², Vzz comes out as +0.37 (asymmetry 0.00) at Rh. That isn't given as a value, since it changes much with the k-points.", "By Löwdin's projections, O1's p orbital along the axis of Vzz holds 1.46 electrons, and the two across it 1.74 each on average; O2's p orbital along the axis of Vzz holds 1.78 electrons, and the two across it 1.53 each on average. These counts move charge from anions to cations, so they compare only between sites with like neighbours, and to about 0.03 electron. In our tests such counts followed large changes of a gradient, but not always those of about 10%.", "At Ba1 and Ba2, a coarser mesh of k-points may change the gradient by up to a quarter, or by 0.04 × 10²¹ V/m² where it is small.", "The remaining notes are on the crystal's structure and ground state.", "The crystal lies 15 meV per atom above another structure of this formula, one from our own calculations in space group Pnma.", "The Rh ions lie on a symmetry axis and, by a rough count from the net moment, may have their d level partly filled. Uniform strains that split it led to no clearly lower state, but no run started from a Jahn–Teller distortion that alternates from ion to ion. So r²SCAN could have missed a gap that needs such a distortion, or an order of the orbitals or charges.", "The ground state leaves out spin–orbit coupling, which is strong on Rh, and can change or remove the moments, and with them the order and any gap."]}, "run_times": {"this_property": ["r²SCAN single point with electric field gradients, 2 runs (20 atoms, spin-polarised): 26 s (405 k-points) and 37 s (847 k-points) on 16 vCPUs (AMD EPYC).", "r²SCAN single point (20 atoms, 500 k-points, spin-polarised): 31 s on 16 vCPUs (AMD EPYC).", "Together these used 25 vCPU-minutes."]}}